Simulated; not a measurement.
{"material": "amorphous Al₀.₆Hf₀.₄O₁.₇ on SiGe", "family": "amorphous insulators on silicon, germanium and other cubic channels", "design": {"channel": "SiGe", "host": "Al", "guest": "Hf", "share": 0.4, "nitrogen": 0}, "what": "band alignment of amorphous Al₀.₆Hf₀.₄O₁.₇ and SiGe(001), as the mean of 10 stacks", "method": "A stack is periodic, with two abrupt interfaces on SiGe(001), and has no native oxide, interlayer, hydrogen or fixed charge. The insulator has just enough extra anions to take the electrons of the faces' cut bonds. The channel is an unstrained, ordered cell of eight atoms, and not a random alloy. The insulator was melted and quenched between the faces by the learned potential PET-MAD, with every mass set to 25 u, under restraints that keep the channel whole, its back bonds free of anions, the anions apart and the film unpolarised. Then r²SCAN relaxed it for up to about eight steps at one k-point, with the channel's inner planes held, and lined up the two sides by the potentials at their atoms. The insulator's edges are medians over 6 cells of the glass alone, which PET-MAD quenched and r²SCAN relaxed. They are from PBE0 with 1/ε∞ of exact exchange, in one snapshot of PET-MAD's zero-point and 300 K vibrations. The channel's edges are HSE06's at r²SCAN's lattice, with the valence edge raised as spin–orbit coupling raises r²SCAN's. The code is our DFT code, but for the channel's lattice and spin–orbit shift and the glass's ε∞, which are VASP's. The optical permittivity is from r²SCAN in VASP.", "check_against_measurements": {"summary": "This method failed its check, against internal photoemission from one group on 12 channels and photoemission from seven groups on silicon. Between channels, a change in the insulator's conduction edge over the channel's valence edge was 0.68 eV off (root mean square), where 0.5 was allowed and predicting no change gives 0.70. A change of insulator was 0.69 eV off for electrons, against 0.64, and 0.87 for holes, against 0.92. Without silica, both were about twice as far off as predicting no change. Against internal photoemission, the conduction edges of insulators other than silica lay 0.5 eV too low on silicon, on average, and 0.5 eV too high on germanium. Barriers for holes were 0.7 eV too high on average, and Al₂O₃'s and HfO₂'s on silicon 0.9 to 2.3 eV too high. Nine of the alloy channels weren't compared, SiGe among them. The channel's gap, which the barrier for electrons subtracts, is unchecked, as are the density, the permittivity and the bonds.", "properties": {}}, "caveats": ["The potential feels no long-range field, and it sets where the ions near the interface end up, and so the interface's dipole. Melting eight pairs again in r²SCAN moved their mean barriers by up to 0.7 eV, and the standard errors leave that out.", "A stack has a gap if r²SCAN gives it over 0.3 eV at its one k-point. The others are averaged in, and the mean is unsound if they are the majority.", "By our own rule, a cell is partly crystallised if its cations' strongest Bragg peak is over half a perfect crystal's. Glassy ones have 0.15 to 0.4 of it, and some lie between.", "The hybrid's gaps of these glasses can miss those of real films by about 2 eV either way. Silica's is 9.9 eV against a measured 8.9 (Afanas'ev and Stesmans, 2000)."], "percent_of_stacks_with_a_gap": 100.0, "channel_gap_ev": 0.881, "values": {"electron_barrier_ev": 2.112, "hole_barrier_ev": 3.82, "insulator_gap_ev": 6.812, "density_g_cm3": 5.74, "optical_permittivity": 3.253}, "standard_errors_of_sampling": {"electron_barrier_ev": 0.13, "hole_barrier_ev": 0.149, "insulator_gap_ev": 0.089, "density_g_cm3": 0.064, "optical_permittivity": 0.026}, "standard_deviation_between_stacks_ev": 0.391, "with_the_glass_edges_from": {"r2scan": {"electron_barrier_ev": 1.433, "hole_barrier_ev": 2.287}, "hse06": {"electron_barrier_ev": 1.654, "hole_barrier_ev": 3.071}, "dielectric_dependent_pbe0_at_rest": {"electron_barrier_ev": 2.202, "hole_barrier_ev": 3.826}}, "partly_crystallised_but_counted_with_the_rest": {"stacks": "0 of 10", "cells_of_the_glass": "0 of 6"}, "definitions": "The barrier for holes is the channel's valence edge less the insulator's, and that for electrons is the insulator's conduction edge less the channel's. By our own rule, the glass's valence edge passes over one filled level for every 20 anions, which in oxides usually puts it 0.2 to 0.7 eV under the highest, and with nitrogen can put it further. Its conduction edge passes over up to as many empty levels that are spread over fewer than ten atoms.", "run_times": ["r²SCAN and HSE06 on the channel's crystal in our DFT code (8 atoms): 40 s on 16 vCPUs (AMD EPYC).", "melt, quench and vibrations of the glass with PET-MAD, 6 runs (108 atoms): 1,012 to 2,528 s each on 4 vCPUs (AMD EPYC, Intel Xeon).", "r²SCAN relaxation of the glass in our DFT code, 6 runs (108 atoms): 90 to 277 s each on 16 vCPUs (AMD EPYC, Intel Xeon).", "levels of the glass in our DFT code, once with HSE06 and twice with dielectric-dependent PBE0, 6 runs (108 atoms): 257 to 540 s each on 16 vCPUs (AMD EPYC, Intel Xeon).", "melt and quench of the insulator on the channel with PET-MAD, 10 runs (239 atoms): 541 to 3,159 s each on 16 vCPUs (AMD EPYC, Intel Xeon).", "r²SCAN relaxation of the stack in our DFT code, 10 runs (239 atoms): 146 to 323 s each on 16 vCPUs (AMD EPYC, Intel Xeon)."]}